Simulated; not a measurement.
{"formula": "ScNbO4", "space_group": "Cmmm", "property": "phonon spectrum", "method": {"name": "harmonic phonons by finite displacements in r²SCAN", "program": "Our DFT code for the forces and phonopy 4.13 for the interpolation, with our own scripts for the force constants and sums", "known_error": "In our tests of r²SCAN, 11 of 136 crystals with a measured structure had an imaginary mode, and in 7 crystals whose lowest mode was at 20i to 73i cm⁻¹, VASP's lay within 9 cm⁻¹ of it."}, "notes": ["The force constants are from frozen waves at 8 distinct wavevectors, on a superlattice that is at least 11 Å across.", "The LO–TO splitting is from Born charges and ε∞ found by perturbation theory in our DFT code with r²SCAN.", "The optical frequencies at Γ are without the shift of the longitudinal modes.", "The zone's boundary is listed only where a wave doubles the cell.", "The dispersion's lines are in the reciprocal axes of the conventional cell, and run from Γ up to the wave that doubles the primitive cell. A point with * is interpolated, which is least sure for the lowest branches, and can make a real mode imaginary. At ζ = 0 the longitudinal modes have their shift for that direction. A mode with * that lies below the lowest calculated one may be the interpolation's own error.", "A negative frequency is an imaginary one.", "Wavevectors q are in the reciprocal axes of the conventional cell.", "The remaining notes are on the crystal's structure and ground state.", "The gap in r²SCAN is typically 20 to 30% too narrow, by our tests."], "caution": "Some of these results are doubtful; see the notes after them.", "values": {"has_imaginary_modes": true, "most_imaginary_frequency_cm-1": -131, "most_imaginary_at": "Γ", "highest_frequency_cm-1": 845, "optical_frequencies_at_gamma_cm-1": [-131, 125, 211, 222, 253, 290, 400, 407, 424, 440, 454, 458, 472, 615, 807], "highest_longitudinal_frequency_at_gamma_cm-1": 841, "frequencies_at_zone_boundary_cm-1": {"q = (1, 0, 1/2)": [-122, 84, 135, 231, 250, 250, 272, 290, 380, 406, 429, 470, 478, 487, 488, 490, 659, 749], "q = (1/2, 1/2, 1/2)": [-121, 137, 158, 171, 174, 279, 288, 306, 369, 381, 413, 446, 486, 502, 569, 595, 602, 731], "q = (0, 0, 1/2)": [-116, 176, 214, 233, 245, 276, 293, 305, 354, 369, 392, 453, 487, 489, 531, 572, 655, 738], "q = (1, 0, 0)": [-102, 76, 79, 137, 222, 229, 244, 245, 301, 337, 408, 426, 441, 458, 471, 521, 735, 813], "q = (1/2, 1/2, 0)": [-98, 156, 162, 166, 198, 221, 265, 267, 305, 382, 403, 413, 438, 458, 493, 598, 794, 801]}, "dispersion_cm-1": {"(ζ, 0, 0)": {"ζ = 0": [-131, 0, 0, 0, 125, 222, 253, 290, 356, 406, 407, 424, 440, 454, 472, 615, 807, 841], "ζ = 1/4*": [-100, 59, 68, 122, 136, 230, 231, 297, 348, 393, 395, 416, 448, 457, 479, 609, 806, 844], "ζ = 1/2*": [-58, 93, 142, 167, 188, 196, 240, 301, 306, 370, 408, 412, 448, 462, 495, 577, 783, 841], "ζ = 3/4*": [-82, 92, 144, 144, 199, 224, 241, 269, 306, 345, 412, 440, 446, 460, 490, 512, 750, 823], "ζ = 1": [-102, 76, 79, 137, 222, 229, 244, 245, 301, 337, 408, 426, 441, 458, 471, 521, 735, 813]}, "(0, ζ, 0)": {"ζ = 0": [-131, 0, 0, 0, 125, 211, 253, 279, 368, 400, 407, 424, 440, 454, 458, 615, 712, 807], "ζ = 1/4*": [-143, 46, 61, 93, 139, 219, 260, 268, 353, 378, 410, 428, 441, 453, 462, 605, 719, 810], "ζ = 1/2*": [-154, 70, 113, 163, 173, 226, 237, 266, 331, 357, 401, 439, 443, 451, 463, 575, 731, 812], "ζ = 3/4*": [-129, 76, 134, 136, 209, 214, 249, 255, 312, 342, 405, 430, 442, 458, 465, 537, 736, 812], "ζ = 1": [-102, 76, 79, 137, 222, 229, 244, 245, 301, 337, 408, 426, 441, 458, 471, 521, 735, 813]}, "(0, 0, ζ)": {"ζ = 0": [0, 0, 0, 125, 142, 211, 222, 290, 400, 407, 419, 440, 454, 458, 472, 615, 732, 807], "ζ = 1/8*": [39, 56, 128, 138, 193, 221, 227, 282, 388, 399, 425, 430, 444, 474, 476, 610, 722, 801], "ζ = 1/4*": [46, 101, 175, 234, 237, 239, 263, 290, 360, 375, 382, 419, 479, 483, 491, 603, 695, 786], "ζ = 3/8*": [-69, 144, 214, 227, 243, 254, 323, 324, 336, 356, 372, 436, 486, 492, 507, 593, 663, 758], "ζ = 1/2": [-116, 176, 214, 233, 245, 276, 293, 305, 354, 369, 392, 453, 487, 489, 531, 572, 655, 738]}}, "density_of_states": {"bin_width_cm-1": 50, "percent_of_modes": [1, 3, 6, 10, 11, 8, 8, 9, 10, 13, 3, 4, 2, 2, 3, 4, 1], "percent_imaginary": 2.6}, "mean_frequency_cm-1": null, "zero_point_energy_meV_per_atom": null, "vibrational_entropy_J_per_K_mol_atoms": null, "isochoric_heat_capacity_J_per_K_mol_atoms": null}, "structure": {"cell": {"a": 6.654, "b": 6.849, "c": 3.125}, "sites": [["Sc", "2a", 0, 0, 0], ["Nb", "2c", 0.5, 0, 0.5], ["O", "4h", 0.2066, 0, 0.5], ["O", "4i", 0, 0.3132, 0]], "relaxed_in": "r²SCAN", "starting_structure": "a calculated one from the Alexandria database"}, "ground_state": {"method": "r²SCAN", "program": "our DFT code", "energy_above_hull_meV_per_atom": 58, "magnetic_order": "none"}, "notes_on_the_results": {"notes": ["There are imaginary modes at 6 of the 8 wavevectors that were calculated. The lowest calculated mode is 131i cm⁻¹ at Γ. It has 53% of its kinetic energy on Nb, 35% on O and 12% on Sc, and moves the atoms mostly along c. So the crystal would distort at 0 K, unless zero-point motion prevents it. Heat can make such a structure stable, which harmonic phonons can't show.", "The sums over the modes don't count as values, since they need every mode to be real. With every imaginary mode, which is 2.6% of all, taken as a real one of the same size, the sums over the zone give a mean frequency of 368 cm⁻¹, a zero-point energy of 68.4 meV per atom, and at 298 K an entropy of 18.1 and a heat capacity of 18.9 J/(K·mol of atoms).", "The remaining notes are on the crystal's structure and ground state.", "The crystal lies 58 meV per atom above another structure of this formula, one from the Materials Project in space group P2/c."]}, "run_times": {"this_property": ["Our DFT code, r²SCAN single point, 32 runs: from 11 s (6 atoms, 256 k-points) to 45 s (12 atoms, 128 k-points) on 4 vCPUs (Intel Xeon), summing to 17 min.", "Our DFT code, r²SCAN single point, 12 runs (24 atoms, 64 k-points): 9 to 37 s each on 16 vCPUs, summing to 4.1 min.", "Our DFT code, r²SCAN DFPT permittivity and Born charges with their ground state (6 atoms, 192 k-points, further k-points of its own for the field's response): 30 s on 4 vCPUs (Intel Xeon).", "phonopy, phonon spectrum and thermal properties from given force constants (6 atoms): 2 s on 4 vCPUs (AMD EPYC).", "phonopy, phonon density of states from given force constants (6 atoms): 2 s on 4 vCPUs (AMD EPYC).", "phonopy, phonon dispersion from given force constants (6 atoms): 2 s on 4 vCPUs (AMD EPYC).", "Together these used 2.3 vCPU-hours."]}}